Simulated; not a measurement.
{"formula": "RbCoNbS3", "space_group": "P2_1/m", "property": "plasma frequency and Fermi velocity", "method": {"name": "r²SCAN", "program": "The DFT code and BoltzTraP2 26.3.1", "known_error": "In our tests on 28 metals, its plasma frequencies missed the measured ones by 13% in the median and were mostly too high, most of all in the magnets Fe and FeSn, at 1.7 and 2.6 times the measured."}, "notes": ["BoltzTraP2 interpolated the bands from 306 irreducible k-points. The sums over the Fermi surface are at 300 K, without spin–orbit coupling. The plasma frequency is Drude's, unscreened. All electrons are taken to have one mean free path λ, which isn't calculated. Correlations that make electrons heavier are left out.", "These are the figures of the magnetic order that is given, and can change much with that order.", "The remaining notes are on the crystal's structure and ground state.", "r²SCAN can give a metal moments that are too large, or that the real one lacks, and can choose the wrong order.", "r²SCAN puts the magnetic metals Cr, Fe and Co too low in energy beside many of their compounds, so this crystal's energy above the hull may be too high."], "caution": "Some of these results are doubtful; see the notes after them.", "structure": {"cell": {"a": 8.702, "b": 3.56, "c": 9.372, "beta": 116.22}, "sites": [["Rb", "2e", 0.2387, 0.25, 0.2554], ["Co", "2e", 0.0856, 0.25, 0.6074], ["Nb", "2e", 0.6984, 0.25, 0.1711], ["S", "2e", 0.1192, 0.25, 0.858], ["S", "2e", 0.5261, 0.25, 0.8624], ["S", "2e", 0.7902, 0.25, 0.4549]], "relaxed_in": "r²SCAN", "starting_structure": "a calculated one from the Alexandria database"}, "values": {"plasma_frequency_eV": 0.36, "rms_fermi_velocity_1e5_m_per_s": 1.27, "resistivity_times_mean_free_path_1e-16_ohm_m2": 562, "lowest_plasma_frequency_eV": 0.09, "highest_plasma_frequency_eV": 0.59, "resistivity_times_mean_free_path_along_best_axis_1e-16_ohm_m2": 232, "resistivity_times_mean_free_path_along_worst_axis_1e-16_ohm_m2": null}, "ground_state": {"method": "r²SCAN", "program": "dft", "energy_above_hull_meV_per_atom": 30, "magnetic_order": "antiferromagnetic"}, "notes_on_the_results": {"notes": ["The plasma frequency is 0.59 eV along b, 0.21 at 4° from a and 0.09 at 4° from the normal to the ab plane, with a root mean square of 0.36. On their own k-mesh, these sums have 0.068 states per eV and atom at the Fermi level.", "The resistivity times λ is 232 × 10⁻¹⁶ Ω m² along b, 1300 at 12° from a and 4000 at 12° from the normal to the ab plane, with a harmonic mean of 562. A product of over 999 isn't given as a value, since it is only rough, and the k-mesh's noise can make it far too low.", "A plasma frequency under 0.2 eV may be mostly the k-mesh's noise.", "In this method it has few carriers, whose number rests on a slight overlap of the bands, so these figures are only rough.", "The remaining notes are on the crystal's structure and ground state.", "The ground state's bands, in r²SCAN, touch or overlap only slightly, and that functional can close a real gap."]}, "run_times": {"this_property": ["r²SCAN single point with band energies, 5 runs (24 atoms, 240 k-points, spin-polarised): from 70 s (bands at 50 k-points) to 6.5 min (bands at 320 k-points) on 16 vCPUs (Intel Xeon), summing to 17 min.", "BoltzTraP2, band interpolation and Boltzmann transport, 3 runs (24 atoms, 12 bands): from 2 s (50 irreducible k-points) to 3 s (306 irreducible k-points) on 4 vCPUs (AMD EPYC), summing to 8 s.", "Together these used 4.4 vCPU-hours."]}}